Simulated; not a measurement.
{"series": "added O, on bare GaAs(110)", "what_changes": "the coverage", "about": "These values are gathered from the members' own records, and the series may have further members that aren't given here. A pair of members is compared in the methods that have both. The methods disagree on it if two put it in opposite orders, each by more than any stated margin, and it's otherwise too close to tell if one is within that margin. Signs are counted likewise. A percentage is null where the mean size is within the margin. Agreement between methods doesn't show that they're right.", "quantities": [{"quantity": "the mean energy of 1/2 O₂(g) → O(surface), in eV", "methods_and_checks": ["r²SCAN+rVV10, on the lowest structures that a search on learned potentials and DFT's relaxations found. A mean or a change counts from the starting surface. RPBE, rev-vdW-DF2 and HSE06 are single points on the r²SCAN+rVV10 structures and lattice, and of those only rev-vdW-DF2 has dispersion. The cell keeps the untreated lattice, so a modified layer can be strained. Energies have no zero-point, thermal or spin–orbit terms, and none is a barrier. Against measurements, r²SCAN+rVV10 overbound atoms on metals by a mean 12% of their bonds (28% for halogens), where RPBE erred by 5%, and its shifts of levels were off by 38%. Both missed our marks. No binding energy was checked on a semiconductor."], "members": [{"member": "0.7 per nm², or 1/6 for each (1×1) cell of the unreconstructed face", "note": "Back bonds broken in the cell: 1. Added atoms that lie beneath a neighbour: 0. Atoms other than H, N, O, S and halogens that lie over 1.2 Å from the starting places that they best match: 1 As (up to 3.2 Å). New bonds among the surface's own atoms: 1 As–As.", "r²SCAN+rVV10": -1.73, "RPBE": -1.7, "rev-vdW-DF2": -2.0, "HSE06": -1.5}, {"member": "2.2 per nm², or 1/2 for each (1×1) cell of the unreconstructed face", "note": "Back bonds broken in the cell: 3. Added atoms that lie beneath a neighbour: 2. Atoms other than H, N, O, S and halogens that lie over 1.2 Å from the starting places that they best match: 1 As (up to 3.6 Å; 1 lifted by over 1.5 Å, and at most 1.6).", "r²SCAN+rVV10": -2.56, "RPBE": -2.19, "rev-vdW-DF2": -2.52, "HSE06": -2.36}, {"member": "4.4 per nm², or 1 for each (1×1) cell of the unreconstructed face", "note": "Back bonds broken in the cell: 6. Added atoms that lie beneath a neighbour: 2. Atoms other than H, N, O, S and halogens that lie over 1.2 Å from the starting places that they best match: 1 As (up to 3.8 Å; 1 lifted by over 1.5 Å, and at most 1.6).", "r²SCAN+rVV10": -2.6, "RPBE": -2.15, "rev-vdW-DF2": -2.5, "HSE06": -2.4}, {"member": "8.9 per nm², or 2 for each (1×1) cell of the unreconstructed face", "note": "Back bonds broken in the cell: 12. Added atoms that lie beneath a neighbour: 8. Atoms other than H, N, O, S and halogens that lie over 1.2 Å from the starting places that they best match: 2 As (up to 3.8 Å; 2 lifted by over 1.5 Å, and at most 2.0). New bonds among the surface's own atoms: 1 As–As.", "r²SCAN+rVV10": -2.59, "RPBE": -2.11, "rev-vdW-DF2": -2.48, "HSE06": -2.39}, {"member": "13.3 per nm², or 3 for each (1×1) cell of the unreconstructed face", "note": "Back bonds broken in the cell: 18. Added atoms that lie beneath a neighbour: 6. Atoms other than H, N, O, S and halogens that lie over 1.2 Å from the starting places that they best match: 1 As (up to 1.5 Å) and 3 Ga (up to 1.6 Å).", "r²SCAN+rVV10": -2.56, "RPBE": -2.07, "rev-vdW-DF2": -2.45, "HSE06": -2.36}, {"member": "17.7 per nm², or 4 for each (1×1) cell of the unreconstructed face", "note": "Back bonds broken in the cell: 32. Added atoms that lie beneath a neighbour: 18. Atoms other than H, N, O, S and halogens that lie over 1.2 Å from the starting places that they best match: 8 As (up to 3.4 Å; 3 lifted by over 1.5 Å, and at most 2.6) and 6 Ga (up to 2.9 Å; 2 lifted by over 1.5 Å, and at most 1.7). With so many moved, another matching of the atoms could give far fewer broken and new bonds. New bonds among the surface's own atoms: 6 As–As.", "r²SCAN+rVV10": -2.49, "RPBE": -1.98, "rev-vdW-DF2": -2.38, "HSE06": -2.26}, {"member": "26.6 per nm², or 6 for each (1×1) cell of the unreconstructed face", "note": "Back bonds broken in the cell: 45. Added atoms that lie beneath a neighbour: 21. Atoms other than H, N, O, S and halogens that lie over 1.2 Å from the starting places that they best match: 12 As (up to 3.2 Å; 4 lifted by over 1.5 Å, and at most 2.8) and 9 Ga (up to 3.6 Å; 7 lifted by over 1.5 Å, and at most 2.6). With so many moved, another matching of the atoms could give far fewer broken and new bonds. New bonds among the surface's own atoms: 2 As–As.", "r²SCAN+rVV10": -2.46, "RPBE": -1.96, "rev-vdW-DF2": -2.36, "HSE06": -2.24}], "agreement": {"margin": 0.03, "all methods": {"on_each_member's_sign": {"agree": 7, "disagree": 0}, "on_each_pair's_order": {"agree": 15, "disagree": 1, "too_close_to_tell": 5}}, "RPBE against r²SCAN+rVV10": {"on_each_member's_sign": {"agree": 7, "disagree": 0}, "on_each_pair's_order": {"agree": 15, "disagree": 1, "too_close_to_tell": 5}, "mean_difference": 0.404, "mean_absolute_difference_as_percent_of_the_mean_size": 16.7, "mean_absolute_difference_in_changes_between_members_as_percent_of_their_mean_size": 59.2}, "rev-vdW-DF2 against r²SCAN+rVV10": {"on_each_member's_sign": {"agree": 7, "disagree": 0}, "on_each_pair's_order": {"agree": 15, "disagree": 0, "too_close_to_tell": 6}, "mean_difference": 0.0429, "mean_absolute_difference_as_percent_of_the_mean_size": 4.9, "mean_absolute_difference_in_changes_between_members_as_percent_of_their_mean_size": 43.9}, "HSE06 against r²SCAN+rVV10": {"on_each_member's_sign": {"agree": 7, "disagree": 0}, "on_each_pair's_order": {"agree": 16, "disagree": 0, "too_close_to_tell": 5}, "mean_difference": 0.211, "mean_absolute_difference_as_percent_of_the_mean_size": 8.7, "mean_absolute_difference_in_changes_between_members_as_percent_of_their_mean_size": 5.8}}}, {"quantity": "the rise of the vacuum level over the slab's inside, in eV", "methods_and_checks": ["r²SCAN+rVV10, on the lowest structures that a search on learned potentials and DFT's relaxations found. A mean or a change counts from the starting surface. RPBE, rev-vdW-DF2 and HSE06 are single points on the r²SCAN+rVV10 structures and lattice, and of those only rev-vdW-DF2 has dispersion. The cell keeps the untreated lattice, so a modified layer can be strained. Energies have no zero-point, thermal or spin–orbit terms, and none is a barrier. Against measurements, r²SCAN+rVV10 overbound atoms on metals by a mean 12% of their bonds (28% for halogens), where RPBE erred by 5%, and its shifts of levels were off by 38%. Both missed our marks. No binding energy was checked on a semiconductor. A rebuilt layer's shift of levels depends on the structure that its search ended in, which all the methods share. In 76 such layers a second search moved it by a mean 22% (0.24 eV) in r²SCAN+rVV10, and by up to 2 eV, with a change of sign. It moved 78 plain overlayers' shifts by a mean 4%, and seven of those by 0.05 to 0.5 eV."], "members": [{"member": "0.7 per nm², or 1/6 for each (1×1) cell of the unreconstructed face", "r²SCAN+rVV10": -0.03, "RPBE": -0.02, "rev-vdW-DF2": -0.03, "HSE06": -0.03}, {"member": "2.2 per nm², or 1/2 for each (1×1) cell of the unreconstructed face", "r²SCAN+rVV10": -0.14, "RPBE": -0.12, "rev-vdW-DF2": -0.12, "HSE06": -0.15}, {"member": "4.4 per nm², or 1 for each (1×1) cell of the unreconstructed face", "r²SCAN+rVV10": 0.05, "RPBE": 0.06, "rev-vdW-DF2": 0.06, "HSE06": 0.06}, {"member": "8.9 per nm², or 2 for each (1×1) cell of the unreconstructed face", "r²SCAN+rVV10": 0.12, "RPBE": 0.14, "rev-vdW-DF2": 0.12, "HSE06": 0.14}, {"member": "13.3 per nm², or 3 for each (1×1) cell of the unreconstructed face", "r²SCAN+rVV10": 0.39, "RPBE": 0.37, "rev-vdW-DF2": 0.39, "HSE06": 0.43}, {"member": "17.7 per nm², or 4 for each (1×1) cell of the unreconstructed face", "r²SCAN+rVV10": 0.24, "RPBE": 0.24, "rev-vdW-DF2": 0.21, "HSE06": 0.28}, {"member": "26.6 per nm², or 6 for each (1×1) cell of the unreconstructed face", "r²SCAN+rVV10": -0.06, "RPBE": -0.05, "rev-vdW-DF2": -0.01, "HSE06": -0.03}], "agreement": {"margin": 0.03, "all methods": {"on_each_member's_sign": {"agree": 5, "disagree": 0, "too_close_to_tell": 2}, "on_each_pair's_order": {"agree": 20, "disagree": 0, "too_close_to_tell": 1}}, "RPBE against r²SCAN+rVV10": {"on_each_member's_sign": {"agree": 6, "disagree": 0, "too_close_to_tell": 1}, "on_each_pair's_order": {"agree": 20, "disagree": 0, "too_close_to_tell": 1}, "mean_difference": 0.00714, "mean_absolute_difference_as_percent_of_the_mean_size": 8.7, "mean_absolute_difference_in_changes_between_members_as_percent_of_their_mean_size": 6.8}, "rev-vdW-DF2 against r²SCAN+rVV10": {"on_each_member's_sign": {"agree": 5, "disagree": 0, "too_close_to_tell": 2}, "on_each_pair's_order": {"agree": 20, "disagree": 0, "too_close_to_tell": 1}, "mean_difference": 0.00714, "mean_absolute_difference_as_percent_of_the_mean_size": 10.7, "mean_absolute_difference_in_changes_between_members_as_percent_of_their_mean_size": 12.4}, "HSE06 against r²SCAN+rVV10": {"on_each_member's_sign": {"agree": 5, "disagree": 0, "too_close_to_tell": 2}, "on_each_pair's_order": {"agree": 20, "disagree": 0, "too_close_to_tell": 1}, "mean_difference": 0.0186, "mean_absolute_difference_as_percent_of_the_mean_size": 14.6, "mean_absolute_difference_in_changes_between_members_as_percent_of_their_mean_size": 10.7}}}, {"quantity": "the energy to take off Ga(g), in eV", "methods_and_checks": ["r²SCAN+rVV10. Each value is one local removal from the lowest structure that a search found, with ligands from within 5 Å. What stays behind was only relaxed, so a value is an upper bound, and can jump by several eV between members with the atom that was within reach and how well its hole heals. All the methods share those structures, so their agreement doesn't make such a jump a trend in etching. None has been checked against a measurement. RPBE, rev-vdW-DF2 and HSE06 are single points on the r²SCAN+rVV10 structures and lattice, and of those only rev-vdW-DF2 has dispersion. The cell keeps the untreated lattice, so a modified layer can be strained. Energies have no zero-point, thermal or spin–orbit terms, and none is a barrier."], "members": [{"member": "0.7 per nm², or 1/6 for each (1×1) cell of the unreconstructed face", "note": "Bonds cut: 3 As–Ga and 1 Ga–O.", "r²SCAN+rVV10": 5.05, "RPBE": 4.3, "rev-vdW-DF2": 4.71, "HSE06": 4.76}, {"member": "2.2 per nm², or 1/2 for each (1×1) cell of the unreconstructed face", "note": "Bonds cut: 2 As–Ga and 2 Ga–O.", "r²SCAN+rVV10": 6.54, "RPBE": 5.29, "rev-vdW-DF2": 5.8, "HSE06": 6.25}, {"member": "4.4 per nm², or 1 for each (1×1) cell of the unreconstructed face", "note": "Bonds cut: 2 As–Ga and 2 Ga–O.", "r²SCAN+rVV10": 5.51, "RPBE": 4.57, "rev-vdW-DF2": 4.84, "HSE06": 5.29}, {"member": "8.9 per nm², or 2 for each (1×1) cell of the unreconstructed face", "note": "Bonds cut: 2 As–Ga and 1 Ga–O. Its own record lists a doubt.", "r²SCAN+rVV10": 5.55, "RPBE": 4.2, "rev-vdW-DF2": 4.65, "HSE06": 5.45}, {"member": "13.3 per nm², or 3 for each (1×1) cell of the unreconstructed face", "note": "Bonds cut: 1 As–Ga and 3 Ga–O. Its own record lists a doubt.", "r²SCAN+rVV10": 6.06, "RPBE": 4.73, "rev-vdW-DF2": 5.29, "HSE06": 5.91}, {"member": "17.7 per nm², or 4 for each (1×1) cell of the unreconstructed face", "note": "Bonds cut: 4 Ga–O.", "r²SCAN+rVV10": 6.13, "RPBE": 5.61, "rev-vdW-DF2": 5.87, "HSE06": 5.74}, {"member": "26.6 per nm², or 6 for each (1×1) cell of the unreconstructed face", "note": "Bonds cut: 4 Ga–O.", "r²SCAN+rVV10": 6.98, "RPBE": 5.98, "rev-vdW-DF2": 6.67, "HSE06": 6.51}], "agreement": {"margin": 0.03, "all methods": {"on_each_member's_sign": {"agree": 7, "disagree": 0}, "on_each_pair's_order": {"agree": 17, "disagree": 4}}, "RPBE against r²SCAN+rVV10": {"on_each_member's_sign": {"agree": 7, "disagree": 0}, "on_each_pair's_order": {"agree": 18, "disagree": 3}, "mean_difference": -1.02, "mean_absolute_difference_as_percent_of_the_mean_size": 17.1, "mean_absolute_difference_in_changes_between_members_as_percent_of_their_mean_size": 47.0}, "rev-vdW-DF2 against r²SCAN+rVV10": {"on_each_member's_sign": {"agree": 7, "disagree": 0}, "on_each_pair's_order": {"agree": 18, "disagree": 3}, "mean_difference": -0.57, "mean_absolute_difference_as_percent_of_the_mean_size": 9.5, "mean_absolute_difference_in_changes_between_members_as_percent_of_their_mean_size": 38.4}, "HSE06 against r²SCAN+rVV10": {"on_each_member's_sign": {"agree": 7, "disagree": 0}, "on_each_pair's_order": {"agree": 20, "disagree": 1}, "mean_difference": -0.273, "mean_absolute_difference_as_percent_of_the_mean_size": 4.6, "mean_absolute_difference_in_changes_between_members_as_percent_of_their_mean_size": 19.7}}}, {"quantity": "the energy to take off GaO(g), in eV", "methods_and_checks": ["r²SCAN+rVV10. Each value is one local removal from the lowest structure that a search found, with ligands from within 5 Å. What stays behind was only relaxed, so a value is an upper bound, and can jump by several eV between members with the atom that was within reach and how well its hole heals. All the methods share those structures, so their agreement doesn't make such a jump a trend in etching. None has been checked against a measurement. RPBE, rev-vdW-DF2 and HSE06 are single points on the r²SCAN+rVV10 structures and lattice, and of those only rev-vdW-DF2 has dispersion. The cell keeps the untreated lattice, so a modified layer can be strained. Energies have no zero-point, thermal or spin–orbit terms, and none is a barrier."], "members": [{"member": "0.7 per nm², or 1/6 for each (1×1) cell of the unreconstructed face", "note": "Bonds cut: 3 As–Ga and 2 Ga–O. It had 1 of its 1 ligand already. With the rest in its lowest known form it would be 5.06 eV in r²SCAN+rVV10.", "r²SCAN+rVV10": 6.55, "RPBE": 5.26, "rev-vdW-DF2": 5.89, "HSE06": 6.24}, {"member": "2.2 per nm², or 1/2 for each (1×1) cell of the unreconstructed face", "note": "Bonds cut: 2 As–Ga, 1 Ga–O and 1 As–O. It had 1 of its 1 ligand already.", "r²SCAN+rVV10": 6.3, "RPBE": 5.18, "rev-vdW-DF2": 5.78, "HSE06": 6.11}, {"member": "4.4 per nm², or 1 for each (1×1) cell of the unreconstructed face", "note": "Bonds cut: 1 As–Ga, 2 Ga–O and 1 As–O. It had 1 of its 1 ligand already.", "r²SCAN+rVV10": 6.54, "RPBE": 5.11, "rev-vdW-DF2": 5.79, "HSE06": 6.33}, {"member": "8.9 per nm², or 2 for each (1×1) cell of the unreconstructed face", "note": "Bonds cut: 2 As–Ga, 1 Ga–O and 1 As–O. It had 1 of its 1 ligand already.", "r²SCAN+rVV10": 6.1, "RPBE": 4.75, "rev-vdW-DF2": 5.38, "HSE06": 5.93}, {"member": "13.3 per nm², or 3 for each (1×1) cell of the unreconstructed face", "note": "Bonds cut: 1 As–Ga, 2 Ga–O and 1 As–O. It had 1 of its 1 ligand already. Its own record lists a doubt.", "r²SCAN+rVV10": 5.53, "RPBE": 4.06, "rev-vdW-DF2": 4.69, "HSE06": 5.42}, {"member": "17.7 per nm², or 4 for each (1×1) cell of the unreconstructed face", "note": "Bonds cut: 3 Ga–O and 1 As–O. It had 1 of its 1 ligand already.", "r²SCAN+rVV10": 6.46, "RPBE": 5.04, "rev-vdW-DF2": 5.63, "HSE06": 6.08}, {"member": "26.6 per nm², or 6 for each (1×1) cell of the unreconstructed face", "note": "Bonds cut: 3 Ga–O and 1 As–O. It had 1 of its 1 ligand already.", "r²SCAN+rVV10": 6.06, "RPBE": 4.21, "rev-vdW-DF2": 5.29, "HSE06": 5.48}], "agreement": {"margin": 0.03, "all methods": {"on_each_member's_sign": {"agree": 7, "disagree": 0}, "on_each_pair's_order": {"agree": 18, "disagree": 3}}, "RPBE against r²SCAN+rVV10": {"on_each_member's_sign": {"agree": 7, "disagree": 0}, "on_each_pair's_order": {"agree": 18, "disagree": 2, "too_close_to_tell": 1}, "mean_difference": -1.42, "mean_absolute_difference_as_percent_of_the_mean_size": 22.8, "mean_absolute_difference_in_changes_between_members_as_percent_of_their_mean_size": 60.0}, "rev-vdW-DF2 against r²SCAN+rVV10": {"on_each_member's_sign": {"agree": 7, "disagree": 0}, "on_each_pair's_order": {"agree": 18, "disagree": 1, "too_close_to_tell": 2}, "mean_difference": -0.727, "mean_absolute_difference_as_percent_of_the_mean_size": 11.7, "mean_absolute_difference_in_changes_between_members_as_percent_of_their_mean_size": 30.8}, "HSE06 against r²SCAN+rVV10": {"on_each_member's_sign": {"agree": 7, "disagree": 0}, "on_each_pair's_order": {"agree": 19, "disagree": 0, "too_close_to_tell": 2}, "mean_difference": -0.279, "mean_absolute_difference_as_percent_of_the_mean_size": 4.5, "mean_absolute_difference_in_changes_between_members_as_percent_of_their_mean_size": 44.5}}}, {"quantity": "the energy to take off AsO(g), in eV", "methods_and_checks": ["r²SCAN+rVV10. Each value is one local removal from the lowest structure that a search found, with ligands from within 5 Å. What stays behind was only relaxed, so a value is an upper bound, and can jump by several eV between members with the atom that was within reach and how well its hole heals. All the methods share those structures, so their agreement doesn't make such a jump a trend in etching. None has been checked against a measurement. RPBE, rev-vdW-DF2 and HSE06 are single points on the r²SCAN+rVV10 structures and lattice, and of those only rev-vdW-DF2 has dispersion. The cell keeps the untreated lattice, so a modified layer can be strained. Energies have no zero-point, thermal or spin–orbit terms, and none is a barrier."], "members": [{"member": "0.7 per nm², or 1/6 for each (1×1) cell of the unreconstructed face", "note": "Bonds cut: 2 As–Ga, 1 As–As and 3 Ga–O. It had none of its 1 ligand, and took 1 from other atoms. Its own record lists a doubt.", "r²SCAN+rVV10": 4.68, "RPBE": 3.66, "rev-vdW-DF2": 4.27, "HSE06": 4.38}, {"member": "2.2 per nm², or 1/2 for each (1×1) cell of the unreconstructed face", "note": "Bonds cut: 1 As–O and 1 Ga–O. It had 1 of its 1 ligand already.", "r²SCAN+rVV10": 4.64, "RPBE": 3.7, "rev-vdW-DF2": 4.33, "HSE06": 4.4}, {"member": "4.4 per nm², or 1 for each (1×1) cell of the unreconstructed face", "note": "Bonds cut: 1 As–O and 1 Ga–O. It had 1 of its 1 ligand already. Its own record lists a doubt.", "r²SCAN+rVV10": 4.3, "RPBE": 3.21, "rev-vdW-DF2": 3.94, "HSE06": 4.04}, {"member": "8.9 per nm², or 2 for each (1×1) cell of the unreconstructed face", "note": "Bonds cut: 1 As–As, 1 As–O and 1 Ga–O. It had 1 of its 1 ligand already.", "r²SCAN+rVV10": 4.55, "RPBE": 3.43, "rev-vdW-DF2": 4.22, "HSE06": 4.23}, {"member": "13.3 per nm², or 3 for each (1×1) cell of the unreconstructed face", "note": "Bonds cut: 2 As–O and 1 Ga–O. It had 1 of its 1 ligand already. Its own record lists a doubt.", "r²SCAN+rVV10": 4.93, "RPBE": 3.37, "rev-vdW-DF2": 4.36, "HSE06": 4.77}, {"member": "17.7 per nm², or 4 for each (1×1) cell of the unreconstructed face", "note": "Bonds cut: 2 As–As, 2 As–O and 1 Ga–O. It had 1 of its 1 ligand, but by the net change it left 1 of those behind, and took 1 from other atoms. Its own record lists a doubt.", "r²SCAN+rVV10": 4.0, "RPBE": 2.55, "rev-vdW-DF2": 3.57, "HSE06": 3.55}, {"member": "26.6 per nm², or 6 for each (1×1) cell of the unreconstructed face", "note": "Bonds cut: 2 As–O and 1 Ga–O. It had 1 of its 1 ligand already.", "r²SCAN+rVV10": 4.88, "RPBE": 3.43, "rev-vdW-DF2": 4.5, "HSE06": 4.4}], "agreement": {"margin": 0.03, "all methods": {"on_each_member's_sign": {"agree": 7, "disagree": 0}, "on_each_pair's_order": {"agree": 13, "disagree": 7, "too_close_to_tell": 1}}, "RPBE against r²SCAN+rVV10": {"on_each_member's_sign": {"agree": 7, "disagree": 0}, "on_each_pair's_order": {"agree": 13, "disagree": 7, "too_close_to_tell": 1}, "mean_difference": -1.23, "mean_absolute_difference_as_percent_of_the_mean_size": 27.0, "mean_absolute_difference_in_changes_between_members_as_percent_of_their_mean_size": 75.5}, "rev-vdW-DF2 against r²SCAN+rVV10": {"on_each_member's_sign": {"agree": 7, "disagree": 0}, "on_each_pair's_order": {"agree": 18, "disagree": 2, "too_close_to_tell": 1}, "mean_difference": -0.399, "mean_absolute_difference_as_percent_of_the_mean_size": 8.7, "mean_absolute_difference_in_changes_between_members_as_percent_of_their_mean_size": 25.2}, "HSE06 against r²SCAN+rVV10": {"on_each_member's_sign": {"agree": 7, "disagree": 0}, "on_each_pair's_order": {"agree": 18, "disagree": 0, "too_close_to_tell": 3}, "mean_difference": -0.316, "mean_absolute_difference_as_percent_of_the_mean_size": 6.9, "mean_absolute_difference_in_changes_between_members_as_percent_of_their_mean_size": 35.3}}}, {"quantity": "the mean energy of H₂O(g) → O(surface) + H₂(g), with the RPA, in eV", "methods_and_checks": ["r²SCAN+rVV10, as for the other mean energy. The RPA is exact exchange and the random-phase approximation's correlation on PBEsol's orbitals, in the DFT code, as single points without spin on the r²SCAN+rVV10 structures, and rSE adds renormalised single excitations. The slabs have one shifted k-point, or 2×2 where that needed a large correction, and 10 Å or more of vacuum, and the response a cutoff of 200 eV, with the DFT code's own corrections for the mesh and that cutoff. A 2×2 mesh moved three such energies by at most 2%, and six with large corrections by 1 to 22% (about 0.02 eV at most). 400 eV moved three on Si(100) by about 1%. These values haven't been checked against measurements."], "members": [{"member": "0.7 per nm², or 1/6 for each (1×1) cell of the unreconstructed face", "r²SCAN+rVV10": 0.76, "RPA": 0.78, "RPA+rSE": 0.3}, {"member": "2.2 per nm², or 1/2 for each (1×1) cell of the unreconstructed face", "r²SCAN+rVV10": -0.07, "RPA": -0.03, "RPA+rSE": -0.37}, {"member": "4.4 per nm², or 1 for each (1×1) cell of the unreconstructed face", "r²SCAN+rVV10": -0.11, "RPA": -0.08, "RPA+rSE": -0.4}, {"member": "8.9 per nm², or 2 for each (1×1) cell of the unreconstructed face", "r²SCAN+rVV10": -0.1, "RPA": -0.07, "RPA+rSE": -0.41}, {"member": "13.3 per nm², or 3 for each (1×1) cell of the unreconstructed face", "r²SCAN+rVV10": -0.07, "RPA": -0.05, "RPA+rSE": -0.39}, {"member": "17.7 per nm², or 4 for each (1×1) cell of the unreconstructed face", "r²SCAN+rVV10": -0.01, "RPA": 0.03, "RPA+rSE": -0.32}, {"member": "26.6 per nm², or 6 for each (1×1) cell of the unreconstructed face", "r²SCAN+rVV10": 0.03, "RPA": 0.05, "RPA+rSE": -0.28}], "agreement": {"margin": 0.03, "all methods": {"on_each_member's_sign": {"agree": 4, "disagree": 1, "too_close_to_tell": 2}, "on_each_pair's_order": {"agree": 14, "disagree": 0, "too_close_to_tell": 7}}, "RPA against r²SCAN+rVV10": {"on_each_member's_sign": {"agree": 4, "disagree": 0, "too_close_to_tell": 3}, "on_each_pair's_order": {"agree": 15, "disagree": 0, "too_close_to_tell": 6}, "mean_difference": 0.0286, "mean_absolute_difference_as_percent_of_the_mean_size": 17.4, "mean_absolute_difference_in_changes_between_members_as_percent_of_their_mean_size": 3.8}, "RPA+rSE against r²SCAN+rVV10": {"on_each_member's_sign": {"agree": 5, "disagree": 0, "too_close_to_tell": 2}, "on_each_pair's_order": {"agree": 15, "disagree": 0, "too_close_to_tell": 6}, "mean_difference": -0.329, "mean_absolute_difference_as_percent_of_the_mean_size": 200.0, "mean_absolute_difference_in_changes_between_members_as_percent_of_their_mean_size": 18.8}}}]}